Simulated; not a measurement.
{"formula": "ZnTe", "space_group": "P6_3mc", "property": "relaxed structure and formation energy", "method": {"name": "r²SCAN+rVV10", "program": "dft", "known_error": "On compounds with a large volume per atom in our tests, it missed measured formation enthalpies by 0.06 eV per atom and volumes by 1.7% on average. Its competing phases and elements may have used one too. Put on one zero, their energies agreed within 0.13 meV per atom in nine of ten, but about one magnetic run in fifty ended in another state."}, "notes": ["A learned potential took the relaxation's first steps, and DFT finished it. No distortion of lower symmetry was looked for, except any that an order of spins or orbitals brings, so the crystal may be unstable against one.", "The values with spin–orbit coupling rest on a further run, with no atom moved. All the others leave it out.", "The hull is built from a list of measured and predicted phases of these elements, in the same method. Most of those were relaxed by a learned potential and then loosely by DFT, which in a few left the potential's cell as it was.", "The formation energy is relative to hcp Zn and trigonal Te.", "A real form can lie above another if it is made at high pressure or temperature. DFT can also misrank two forms, as r²SCAN puts rutile above anatase, and hcp Co above bcc.", "The gap in r²SCAN+rVV10 is typically 20 to 30% too narrow, by our tests.", "With spin–orbit coupling a gap in r²SCAN+rVV10 is usually too narrow, so it needn't be nearer the real one than the gap without."], "structure": {"cell": {"a": 4.288, "c": 7.065}, "sites": [["Zn", "2b", "1/3", "2/3", 0], ["Te", "2b", "1/3", "2/3", 0.3732]], "relaxed_in": "r²SCAN+rVV10", "before_relaxation": {"source": "a measured one from the Crystallography Open Database", "space_group": "P6_3mc", "cell": {"a": 4.27, "c": 6.99}, "sites": [["Zn", "2b", "1/3", "2/3", 0], ["Te", "2b", "1/3", "2/3", 0.385]]}}, "values": {"formation_energy_eV_per_atom": -0.528, "energy_above_hull_meV_per_atom": 6, "cohesive_energy_eV_per_atom": 2.62, "band_gap_eV": 1.88, "gap_is_direct": true, "least_direct_gap_eV": 1.88, "density_g_per_cm3": 5.7, "volume_Å3_per_atom": 28.12, "magnetic_order": "none", "formation_energy_with_spin_orbit_eV_per_atom": -0.519, "band_gap_with_spin_orbit_eV": 1.6, "least_direct_gap_with_spin_orbit_eV": 1.6, "dimensions_of_bonding": 3, "is_polar": true, "nearest_neighbours_Å": {"Zn–Te": 2.63}, "neighbours": {"Zn": "4 Te (3 at 2.63 and 1 at 2.64 Å) [ZnTe₄ tetrahedron]", "Te": "4 Zn (3 at 2.63 and 1 at 2.64 Å)"}, "lowest_mixture_of_other_formulas": [{"formula": "ZnTe2", "space_group": "Pa-3", "share_of_atoms": 0.75, "formation_energy_eV_per_atom": -0.228, "structure_is_by_analogy": true}, {"formula": "Zn", "share_of_atoms": 0.25}], "energy_above_that_mixture_meV_per_atom": -357}, "measured": ["Measured at an unlisted temperature: a = 4.270 Å and c = 6.990 Å (Wyckoff, Crystal Structures, volume 1, 1963; COD 9008880). The relaxed volume is 1.9% larger. In the measured cell, the relaxed fractional coordinates put every atom within 0.05 Å of its measured place.", "Measured on ZnTe (P63mc): band gap 2.3 eV (nanostructure, micro-photoluminescence of single nanowires at room temperature).", "Measured on ZnTe (F-43m): cohesive energy 109 kcal/mol.", "Measured on ZnTe (F-43m): cohesive energy 2.28 eV per atom (heats of formation).", "Measured on ZnTe (F-43m): cohesive energy 107 kcal/mol.", "Measured on ZnTe (zincblende, F-43m): density 5.64 g/cm³.", "Measured on ZnTe (cubic, F-43m): density 5.51 g/cm³ (298 K).", "Measured on ZnTe (F-43m): formation enthalpy -28.1 kcal/mol (298 K).", "Measured on ZnTe (F-43m): formation enthalpy -119.3 kJ/mol (298 K).", "Measured on ZnTe (zincblende (B3), F-43m): formation enthalpy -120 kJ/mol (298 K).", "Measured: volume 27.59 Å³/atom (diffraction)."], "notes_on_the_results": {"notes": ["Through its 4 Te, Zn shares corners with 12 Zn (Zn–Te–Zn 109 to 110°).", "The crystal lies 6 meV per atom above another structure of this formula, a measured one (COD 1540181) in space group F-43m. That structure has a formation energy of −0.534 eV per atom and 28.1 Å³ per atom, and is listed with 2 atoms in its primitive cell. On its own mesh of k-points, that structure's gap is 1.9 eV in r²SCAN+rVV10.", "The relaxed crystal is itself among the listed phases, one from the Materials Project, and the Materials Project or the COD lists a sample in its space group.", "No moments survive from a start with parallel spins.", "The band gap is direct, at Γ."]}, "run_times": {"relaxation_and_ground_state": ["r²SCAN+rVV10 single point, 3 runs (4 atoms): from 4 s (108 k-points, spin-polarised) to 5 s (75 k-points) on 4 vCPUs (AMD EPYC), summing to 14 s.", "r²SCAN+rVV10 relaxation (4 atoms, 108 k-points, 5 steps): 7 s on 4 vCPUs (AMD EPYC 9R45).", "r²SCAN+rVV10 single point with band energies, 2 runs (4 atoms, 108 k-points): 5 s (bands at 3 k-points) and 8 s (bands at 64 k-points) on 4 vCPUs (AMD EPYC).", "r²SCAN+rVV10+SOC single point with band energies (4 atoms, 75 k-points, bands at 8 k-points): 9 s on 4 vCPUs (AMD EPYC).", "r²SCAN+rVV10+SOC single point with band energies (4 atoms, 75 k-points, with a search for the band edges over many further k-points): 5 s on 16 vCPUs (AMD EPYC).", "Together these used 4.2 vCPU-minutes."]}}